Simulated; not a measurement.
{"formula": "MnWF6", "space_group": "R-3", "property": "Bader charges", "method": {"name": "r²SCAN+U (U = 1.7 eV on Mn and 3 eV on W), with Bader's analysis of the density", "program": "our DFT code", "known_error": "In our tests on over 100 crystals, our DFT code's and VASP's mean charges of an element differed by 0.01 e in the median, and by about 0.3 e at most, in perchlorates, where our DFT code's match a calculation with all the electrons."}, "notes": ["A Bader charge is not an oxidation state: in a salt it's usually smaller, and in an alloy it also counts how the atoms share the space.", "Our own script averages the atoms' charges, and gives any maximum of the density on a bond between two like atoms of a non-metal or metalloid to those atoms.", "The values leave out spin–orbit coupling.", "The remaining notes are on the crystal's structure and ground state.", "The gap in r²SCAN+U may be too narrow, but a U on Mo or W can also open a gap in a crystal that is really a metal.", "The magnetic orders were compared without spin–orbit coupling, which is strong on W, and can change which is lowest.", "r²SCAN+U can choose the wrong magnetic order, or give one to a crystal that really has none."], "values": {"mean_charges_e": {"Mn": 1.7, "W": 2.78, "F": -0.75}, "mean_basin_volumes_Å3": {"Mn": 10.0, "W": 11.3, "F": 15.5}}, "structure": {"cell": {"a": 5.205, "c": 14.66}, "sites": [["Mn", "3a", 0, 0, 0], ["W", "3b", 0, 0, 0.5], ["F", "18f", 0.0149, 0.38, 0.248]], "relaxed_in": "r²SCAN+U (U = 1.7 eV on Mn and 3 eV on W)", "starting_structure": "a calculated one from the Alexandria database"}, "ground_state": {"method": "r²SCAN+U", "program": "our DFT code", "energy_above_hull_meV_per_atom": 0, "magnetic_order": "ferrimagnetic"}, "run_times": {"this_property": ["Our DFT code, r²SCAN+U single point with Bader charges (8 atoms, 7×7×7 k-mesh, spin-polarised): 28 s on 4 vCPUs (AMD EPYC)."]}}